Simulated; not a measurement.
{"formula": "Sr2Zn2SnSi", "space_group": "P-6m2", "property": "band gap", "method": {"name": "HSE06, without phonons or spin–orbit coupling, but for the values that name the coupling", "program": "dft", "known_error": "In our tests HSE06 closed several narrow gaps, of up to 0.3 eV, and an optical one of 0.75 eV. A zero can also be false where the real crystal has a lower symmetry."}, "structure": {"cell": {"a": 4.448, "c": 9.147}, "sites": [["Sr", "2g", 0, 0, 0.2403], ["Zn", "1c", "1/3", "2/3", 0], ["Zn", "1f", "2/3", "1/3", 0.5], ["Sn", "1d", "1/3", "2/3", 0.5], ["Si", "1e", "2/3", "1/3", 0]], "relaxed_in": "r²SCAN", "starting_structure": "a calculated one from the Open Quantum Materials Database"}, "values": {"band_gap_eV": 0.0, "band_gap_with_spin_orbit_eV": 0.0}, "ground_state": {"method": "r²SCAN", "program": "dft", "energy_above_hull_meV_per_atom": 30, "band_gap_eV": 0.0, "band_gap_with_spin_orbit_eV": 0.0, "magnetic_order": "none"}, "notes_on_the_results": {"notes": ["The valence and conduction bands overlap, by at least 0.39 eV.", "When HSE06 is made self-consistent with spin–orbit coupling, any gap is still under 0.05 eV."]}, "run_times": {"this_property": ["HSE06 single point with band energies (6 atoms, 108 k-points, bands at 4 k-points): 26 s on 16 vCPUs (AMD EPYC).", "HSE06+SOC single point with band energies (6 atoms, 108 k-points, bands at 1 k-point): 2.0 min on 16 vCPUs (AMD EPYC).", "Together these used 40 vCPU-minutes."]}}